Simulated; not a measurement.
{"formula": "La3B2N4", "space_group": "Immm", "property": "phonon spectrum", "method": {"name": "harmonic phonons by finite displacements in r²SCAN", "program": "The DFT code for the forces and phonopy 4.13 for the interpolation, with our own scripts for the force constants and sums", "known_error": "In our tests on crystals that r²SCAN makes metals without moments, the entropy at 298 K was typically 2% from the measured one and at worst 13% too low (13 crystals), the highest optical frequency at Γ, without any longitudinal shift, typically 4% and at worst 14% (14), and the zone's boundary wasn't tested."}, "notes": ["The force constants are from frozen waves at 12 distinct wavevectors, on a superlattice that is at least 14 Å across.", "The electrons are smeared by 0.15 eV, which weakens any anomaly that comes from the Fermi surface.", "The sums over the modes are given whether or not the crystal survives to each temperature, and leave out anharmonicity, thermal expansion and the electrons' part.", "The k-points can move a metal's low modes far: in our tests a denser mesh raised one by half in one metal, and made a large imaginary one real in another.", "An instability that the Fermi surface causes between the calculated wavevectors could be missed, as could a weak one to a uniform strain.", "The Debye temperature is that of a Debye spectrum with the same mean frequency, and can lie far from the usual one, which rests on the sound waves.", "The dispersion's lines are in the reciprocal axes of the conventional cell, and run from Γ up to the wave that doubles the primitive cell.", "Wavevectors q are in the reciprocal axes of the conventional cell."], "structure": {"cell": {"a": 3.632, "b": 6.418, "c": 11.003}, "sites": [["La", "2a", 0, 0, 0], ["La", "4j", 0.5, 0, 0.2993], ["B", "4h", 0, 0.1417, 0.5], ["N", "8l", 0, 0.2542, 0.3829]], "relaxed_in": "r²SCAN", "starting_structure": "a calculated one from the Materials Project"}, "values": {"has_imaginary_modes": false, "highest_frequency_cm-1": 1067, "optical_frequencies_at_gamma_cm-1": [80, 120, 128, 137, 153, 174, 237, 240, 250, 273, 291, 293, 296, 425, 486, 490, 505, 604, 692, 710, 920, 943, 1018, 1053], "frequencies_at_zone_boundary_cm-1": {"q = (0, 1/2, 1/2)": [65, 86, 95, 101, 110, 115, 144, 146, 169, 246, 247, 273, 285, 288, 327, 341, 377, 433, 514, 542, 646, 687, 692, 915, 943, 1019, 1066], "q = (0, 0, 1)": [66, 86, 89, 94, 104, 114, 144, 152, 181, 227, 237, 241, 243, 300, 314, 338, 392, 485, 494, 513, 607, 693, 700, 906, 930, 1044, 1054], "q = (1/2, 0, 1/2)": [103, 108, 126, 130, 131, 142, 156, 159, 179, 234, 261, 265, 282, 339, 356, 359, 389, 428, 492, 503, 612, 652, 684, 881, 931, 1026, 1043], "q = (1/2, 1/2, 0)": [105, 105, 119, 122, 126, 134, 162, 174, 177, 237, 293, 300, 315, 320, 328, 336, 370, 379, 501, 537, 618, 649, 676, 853, 941, 1011, 1057]}, "dispersion_cm-1": {"(ζ, 0, 0)": {"ζ = 0": [0, 0, 0, 80, 120, 128, 137, 153, 174, 237, 240, 250, 273, 291, 293, 296, 425, 486, 490, 505, 604, 692, 710, 920, 943, 1018, 1053], "ζ = 1/2": [103, 108, 123, 132, 134, 140, 153, 162, 176, 238, 253, 271, 280, 339, 353, 360, 392, 428, 492, 503, 612, 652, 684, 881, 931, 1026, 1043], "ζ = 1": [66, 86, 89, 94, 104, 114, 144, 152, 181, 227, 237, 241, 243, 300, 314, 338, 392, 485, 494, 513, 607, 693, 700, 906, 930, 1044, 1054]}, "(0, ζ, 0)": {"ζ = 0": [0, 0, 0, 80, 120, 128, 137, 153, 174, 237, 240, 250, 273, 291, 293, 296, 425, 486, 490, 505, 604, 692, 710, 920, 943, 1018, 1053], "ζ = 1/2": [63, 86, 89, 99, 110, 121, 140, 155, 161, 244, 250, 272, 285, 291, 327, 353, 361, 439, 514, 539, 646, 687, 692, 912, 948, 1016, 1067], "ζ = 1": [66, 86, 89, 94, 104, 114, 144, 152, 181, 227, 237, 241, 243, 300, 314, 338, 392, 485, 494, 513, 607, 693, 700, 906, 930, 1044, 1054]}, "(0, 0, ζ)": {"ζ = 0": [0, 0, 0, 80, 120, 128, 137, 153, 174, 237, 240, 250, 273, 291, 293, 296, 425, 486, 490, 505, 604, 692, 710, 920, 943, 1018, 1053], "ζ = 1/2": [45, 53, 79, 88, 116, 117, 129, 163, 178, 233, 235, 248, 254, 298, 307, 316, 401, 487, 499, 504, 606, 692, 705, 921, 925, 1041, 1049], "ζ = 1": [66, 86, 89, 94, 104, 114, 144, 152, 181, 227, 237, 241, 243, 300, 314, 338, 392, 485, 494, 513, 607, 693, 700, 906, 930, 1044, 1054]}}, "density_of_states": {"bin_width_cm-1": 100, "percent_of_modes": [7, 27, 16, 14, 6, 5, 11, 0, 2, 6, 7]}, "mean_frequency_cm-1": 403, "mean_frequency_by_element_cm-1": {"La": 131, "B": 698, "N": 460}, "debye_temperature_of_the_mean_frequency_K": 774, "widest_gap_cm-1": 143, "branch_groups": [{"branches": 9, "range_cm-1": [0, 183], "kinetic_energy_percent": {"La": 96}}, {"branches": 11, "range_cm-1": [227, 542], "kinetic_energy_percent": {"N": 79, "B": 18}}, {"branches": 3, "range_cm-1": [604, 710], "kinetic_energy_percent": {"N": 51, "B": 49}}, {"branches": 2, "range_cm-1": [853, 949], "kinetic_energy_percent": {"B": 52, "N": 48}}, {"branches": 2, "range_cm-1": [1011, 1067], "kinetic_energy_percent": {"B": 71, "N": 29}}], "zero_point_energy_meV_per_atom": 75.0, "vibrational_free_energy_meV_per_atom": {"50 K": 75, "100 K": 73, "200 K": 63, "298 K": 46, "600 K": -40, "1000 K": -209}, "vibrational_entropy_J_per_K_mol_atoms": {"50 K": 1.4, "100 K": 5.4, "200 K": 13.4, "298 K": 19.9, "600 K": 34.3, "1000 K": 46.1}, "isochoric_heat_capacity_J_per_K_mol_atoms": {"50 K": 3.4, "100 K": 8.5, "200 K": 14.6, "298 K": 18.1, "600 K": 22.4, "1000 K": 23.9}, "isochoric_specific_heat_at_298_K_J_per_g_K": 0.329, "mean_on_site_force_constant_N_per_m": {"La": 159, "B": 359, "N": 221}, "rms_displacement_along_one_axis_at_298_K_Å": {"La": 0.066, "B": 0.069, "N": 0.077}, "rms_displacement_along_one_axis_at_0_K_Å": {"La": 0.032, "B": 0.054, "N": 0.057}, "rms_displacement_by_axis_at_298_K_Å": {"La": {"a": 0.067, "b": 0.065, "c": 0.064}, "B": {"a": 0.076, "b": 0.064, "c": 0.066}, "N": {"a": 0.087, "b": 0.075, "c": 0.069}}}, "ground_state": {"method": "r²SCAN", "program": "dft", "energy_above_hull_meV_per_atom": 0, "magnetic_order": "none"}, "notes_on_the_results": {"notes": ["The zone's boundary is listed only where a wave doubles the cell. The softest mode there has 99% of its kinetic energy on La, and moves the atoms mostly along a. La moves furthest."]}, "run_times": {"this_property": ["r²SCAN single point (9 atoms, 768 k-points): 25 s on 4 vCPUs (AMD EPYC).", "r²SCAN single point, 89 runs: from 16 s (9 atoms, 768 k-points) to 2.6 min (36 atoms, 192 k-points) on 16 vCPUs, summing to 1.7 h.", "phonopy, phonon spectrum and thermal properties from given force constants (9 atoms): 2 s on 4 vCPUs (Intel Xeon).", "phonopy, phonon density of states from given force constants (9 atoms): 2 s on 4 vCPUs (Intel Xeon).", "phonopy, phonon dispersion from given force constants (9 atoms): 1 s on 4 vCPUs (Intel Xeon).", "Together these used 27 vCPU-hours."]}}